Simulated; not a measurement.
{"formula": "CsMgH3", "space_group": "R-3m", "property": "point defect", "of": {"defect": "Ho on Mg's site", "site": ["Mg", "6c", 0, 0, 0.3791]}, "method": {"name": "HSE06 supercell at one k-point, with the atoms held where r²SCAN left them after a search in PBEsol, and corrected for its size, with the 4f electrons of Ho held in the core, as many as Ho³⁺ has", "program": "VASP 6.6.1, with our DFT code for the band gap and the permittivities, and pydefect 0.10.1 for the correction", "known_error": "This sort of defect wasn't checked systematically, but donors' levels deeper than 0.1 eV were 0.3 eV from measured ones on average, and anion vacancies' 0.5 eV; any level at which the 4f shell of Ho gains or loses an electron is missing, and so is any charge that needs one."}, "notes": ["The 4f electrons of Ho are held in the core, so any band edge, level or trapping that they would bring is left out.", "Only the nearest neighbours are listed, so longer bonds may be left out.", "The remaining notes are on the crystal's structure and ground state.", "The measured crystal that matches it was made under high pressure, and may be only metastable at normal pressure.", "The gap in r²SCAN is typically 20 to 30% too narrow, by our tests."], "caution": "Some of these results are doubtful; see the notes after them.", "values": {"host_band_gap_eV": 3.67, "stable_charges": [1, 0], "further_charges_may_be_stable": true, "transition_levels": [{"charges": "+1/0", "above_valence_band_eV": null, "below_conduction_band_eV": null}]}, "structure": {"cell": {"a": 6.232, "c": 22.249}, "sites": [["Cs", "3a", 0, 0, 0], ["Cs", "6c", 0, 0, 0.2132], ["Mg", "3b", 0, 0, 0.5], ["Mg", "6c", 0, 0, 0.3791], ["H", "9e", 0.5, 0, 0], ["H", "18h", 0.1362, 0.8638, 0.5591]], "relaxed_in": "r²SCAN", "starting_structure": "a measured one, of the deuterated compound, from the Crystallography Open Database"}, "ground_state": {"method": "r²SCAN", "program": "our DFT code", "energy_above_hull_meV_per_atom": 0, "magnetic_order": "none"}, "notes_on_the_results": {"notes": ["Charges from +1 to −3 were calculated, in a supercell of 60 atoms whose images lie 10.3 Å apart. There, at one mean-value k-point, away from Γ, VASP relaxed 25 defect structures with PBEsol, and then, with r²SCAN, the best at each charge that the defect held. A relaxation stops, often at its first step in the second functional, once it is predicted to gain under 4 meV more in the first or 8 meV in the second, and that gain is counted. One that runs out of steps may have up to 50 meV left. The size correction (after Kumagai and Oba) uses a static permittivity of 7.9. Of two sites it is on the one that is lowest at a charge of +1, by 0.72 eV in PBEsol. Its other charges were started only there, and on another site its levels may differ.", "VASP then ran HSE06 on two of the defect's structures and on the perfect cell, with the atoms held. Those are the states that were stable in r²SCAN or might become so, and the hybrid hasn't tested any other charge. The valence-band top is the perfect cell's highest level, moved by r²SCAN's step from its k-point to the true top, and the gap of 3.7 eV is HSE06's by our DFT code.", "As the Fermi level rises through the gap, the defect's charge goes from +1 to 0. (+1/0) isn't settled: at a charge of 0, the study in r²SCAN, with self-interaction taken out, traps its electron, and the hybrid binds it less than that study does, and by under 0.6 eV if at all, on a structure from that study. It isn't known whether the defect can turn negative.", "Counting from the valence-band top, the study from r²SCAN's energies, in the same gap, has (+1/0) at 2.44 eV. That study's energy at a charge of 0 isn't plain r²SCAN's, whose self-interaction tends to spread a carrier. The trapped electron's energy is taken from its orbital, as calculated in the same structure without that carrier. Not all of that study's levels are settled.", "At a charge of +1, it has 6 H at 2.09 to 2.14 Å, where Mg had 6 H at 2.01 to 2.07 Å.", "With self-interaction taken out, the study in r²SCAN traps an electron 1.23 eV from the conduction-band bottom, at a charge of 0. Methods can differ by half an eV or more on such a carrier, even on one structure.", "These further numbers aren't settled. A state at a charge of 0 isn't counted, since a carrier is bound less than in r²SCAN with its self-interaction taken out. If it is counted, then by HSE06's own states, at +1 and 0, (+1/0) lies 0.55 eV below the conduction-band bottom.", "No starting structure put a second electron into the first one's distortion, so a state with two may lie lower than any here, which would deepen its level or add one.", "HSE06 often makes so wide a gap too narrow, by a few tenths of an eV or, in the widest, by over 2 eV, so levels may lie further from one edge or both than is given, and one just inside the true gap may be missed.", "Another form of this crystal is 3 meV per atom lower, so this one may be unstable to a distortion that this supercell can't hold."]}, "run_times": {"this_property": ["Our DFT code, r²SCAN single point (15 atoms, 49 k-points): 6 s on 4 vCPUs (Intel Xeon).", "Our DFT code, HSE06 single point with band energies (15 atoms, 25 k-points, bands at 2 k-points): 21 s on 16 vCPUs (AMD EPYC).", "Our DFT code, r²SCAN single point with band energies (15 atoms, 108 k-points, bands at 4 k-points): 10 s on 4 vCPUs (Intel Xeon).", "Our DFT code, r²SCAN DFPT Γ-point phonons, permittivity and Born charges with their ground state (15 atoms, 49 k-points, further k-points of its own for the field's response): 17 s on 16 vCPUs (AMD EPYC).", "pydefect, finite-size charge corrections, 33 runs: 2 to 4 s each on 4 vCPUs, summing to 93 s.", "Its runs, timed or not, include those on the perfect crystal, and the semilocal search for the defect's structures."]}}